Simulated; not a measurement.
{"formula": "Tl3LaPu2Se6", "space_group": "C2/m", "property": "effective masses", "method": {"name": "r²SCAN+rVV10 without spin–orbit coupling or phonons, as the bare bands' conductivity masses, averaged over each edge's carriers at 300 K", "program": "The DFT code and BoltzTraP2 26.3.1"}, "notes": ["A carrier's mass is the harmonic mean over directions.", "The distance to the next band is the least at one k-point, among the states within 0.1 eV of the edge.", "The moments are held in their order, which a real crystal may have lost at 300 K. Another order, even of nearly the same energy, can halve or double a heavy mass.", "Values are capped at 50 mₑ. A heavier mass is only rough, and the interpolation's noise can make it far too light.", "In reality an actinide's 5f bands are much changed by spin–orbit coupling and by correlation, which are left out, so the figures for any edge that is made of them are only a rough guide.", "The remaining notes are on the crystal's structure and ground state.", "A partly filled 5f shell has several states in r²SCAN, and a calculation can end in one that is up to 0.1 eV per atom above the lowest, with another gap and another ranking of the magnetic orders.", "r²SCAN puts the filled 5f levels of plutonium too high and the empty ones too low, so the real gap may be much wider than r²SCAN's.", "r²SCAN+rVV10 can choose the wrong magnetic order, or give one to a crystal that really has none."], "caution": "Some of these results are doubtful; see the notes after them.", "values": {"electron_mass_mₑ": 25, "electron_masses_by_direction_mₑ": {"along a": 12, "along b": 39, "normal to the ab plane": "over 50"}, "electron_density_of_states_mass_mₑ": 12, "effective_density_of_conduction_states_at_300_K_per_cm3": 1e+21, "distance_to_the_next_conduction_band_of_its_spin_eV": 0.01, "hole_mass_mₑ": 23, "hole_masses_by_direction_mₑ": {"normal to the bc plane": 15, "along b": 22, "along c": 44}, "hole_density_of_states_mass_mₑ": 7.7, "effective_density_of_valence_states_at_300_K_per_cm3": 5.3e+20, "distance_to_the_next_valence_band_of_its_spin_eV": 0.0}, "structure": {"cell": {"a": 7.482, "b": 12.864, "c": 7.993, "beta": 108.05}, "sites": [["Tl", "2a", 0, 0, 0], ["Tl", "4g", 0, 0.3348, 0], ["La", "2d", 0, 0.5, 0.5], ["Pu", "4h", 0, 0.1669, 0.5], ["Se", "4i", 0.2291, 0, 0.7089], ["Se", "8j", 0.2406, 0.3295, 0.7117]], "relaxed_in": "r²SCAN+rVV10", "starting_structure": "a calculated one from the Alexandria database"}, "ground_state": {"method": "r²SCAN+rVV10", "program": "dft", "energy_above_hull_meV_per_atom": 0, "magnetic_order": "antiferromagnetic"}, "notes_on_the_results": {"notes": ["Electrons: 11.9 mₑ along a, 38.7 along b and 84 normal to the ab plane, with a harmonic mean of 24.7. Their density-of-states mass, with all bands and valleys, is 11.9 mₑ. At the edge's own wavevector, the next band of its spin lies 0.05 eV higher. Among the states within 0.1 eV of the edge, that vertical distance falls to about 0.01 eV.", "The gap of these bands, 0.85 eV, is well under HSE06's, 2.09, so their edges may be other states than the real ones, or have other shapes.", "The magnetic cell is twice as large as the crystal's primitive cell. That folds the bands, so the next band can be the same one, brought from another wavevector.", "The remaining notes are on the crystal's structure and ground state.", "The ground state's moments on plutonium are the spins alone, without the orbital moments that spin–orbit coupling brings. The real moments on plutonium, and their order, may be quite different, or they may vanish.", "The ground state's band edges weren't searched for again with spin–orbit coupling, so its gap with that may be too wide."], "on_the_method": {"known_error": "We have no test on magnets or on bands as narrow as its electrons' and holes', whose masses depend strongly on the functional, and whose real carriers often hop as small polarons."}}, "run_times": {"this_property": ["r²SCAN+rVV10 single point with band energies, 5 runs (24 atoms, 72 k-points, spin-polarised): from 4.0 min (bands at 27 k-points) to 29 min (bands at 320 k-points) on 16 vCPUs (Intel Xeon), summing to 59 min.", "BoltzTraP2, band interpolation and Boltzmann transport (24 atoms, 22 bands, 159 irreducible k-points): 6 s on 4 vCPUs (AMD EPYC).", "Together these used 16 vCPU-hours."]}}